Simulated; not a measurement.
{"fragment": "CCHCHCC", "formula": "C5H2", "covered_by": "O*, 18 in the cell, or 16.9 a nm²", "face": "Rh(211)", "about": "Part of a network of reactions for the thermal atomic layer deposition of Rh on itself. The slab was cut from the crystal at rev-vdW-DF2's lattice (a = 3.811 Å), and is 8.4 Å thick, with its lowest 50% of atoms held. It has (111) terraces three atoms wide, between (100) steps. In rev-vdW-DF2's tests of this slab with Cl, CO and an adatom, a finer k-mesh than the energies' moved an energy of adsorption by up to 0.02 eV (1.3%), a wider cell (where the site was the same) by 0.006 eV (0.4%), and more held layers by 0.03 eV (1.7%), where the percentages are of those energies' mean size. The clean slab has no moment in rev-vdW-DF2, but r²SCAN+rVV10 has a magnetic state that is 2 meV an atom lower, which isn't used.", "method": "Plane-wave PAW DFT in our DFT code. rev-vdW-DF2 made the structures and vibrations, from starts that learned potentials proposed, and r²SCAN+rVV10, optB88-vdW and RPBE are single points on those structures. optB88-vdW is close kin to rev-vdW-DF2, so their agreement shows little. RPBE has no dispersion, so it binds large fragments too weakly, to the slab and to each other. A star marks what is adsorbed. Energies are electronic, with no zero-point energy unless they say so. PET-MAD ran with D3 dispersion. The slab is Rh72, with its lowest 36 atoms held, in a cell of 1.07 nm² by 25 Å, with a dipole correction. Its k-mesh is 2×2 shifted for structures and 3×3 for energies, which are extrapolated from a Gaussian smearing of 0.2 eV. Each energy had a search for lower electronic states. rev-vdW-DF2's also tested for a magnet, and the other methods have spin only where it found one. In a bond or a structure the slab's atoms are marked (s) and the layer's (l), and z is from the slab's highest atom under the layer alone. Atoms count as bonded within 1.22 times the sum of their covalent radii plus 0.1 Å, and hollows of different stacking aren't told apart. Wavenumbers are with the slab held still, so by the reduced mass the stretch of a bond to one of its atoms is too low, by up to about half where that atom is much the lighter. The layer is held still too, so the stretch of a heavy atom's bond to one of its light atoms can be several times too low. The layer's copies are spectators, and whatever the equation names is added to them. Every structure has that same count, which stay whole on the slab but are arranged anew, and its energy is taken against the layer alone, as its own search arranged it, which needn't be the lowest way. What is added can squeeze the spectators into the rest of a small cell, which can cost more than on a wide face at this coverage. Only a metal atom that is added, bare or in a complex, may bond to spectators, and not if one of its ligands is their like. Any other bond to one counts as another species, and so as another step. Whether such a layer would form, or last at a process's temperature, isn't tested here.", "the_layer_alone_in_rev-vdW-DF2": {"copies_by_their_bonds": {"O to 4 Rh": 6, "O to 3 Rh": 6, "O to 2 Rh": 6}, "copies_under_a_slab_atom": 5, "it_rebuilds_the_face": "It moves atoms of the slab by up to about 1.6 Å."}, "known_errors": ["Against 9 binding energies of H, O and small molecules on Ru, Rh and Ir, derived from measurements, the mean absolute error was 0.33 eV (29% of the mean size) in rev-vdW-DF2, 0.49 (43%) in r²SCAN+rVV10, 0.33 (29%) in optB88-vdW and 0.29 (25%) in RPBE. In rev-vdW-DF2, all of them were too strong. RPBE's error is mostly that of NH₃ and two alkanes, which it binds too weakly or not at all. In rev-vdW-DF2, 7 differences between them of over 0.2 eV (0.61 on average) were 25% off, and 100% had the right sign. So rev-vdW-DF2 missed our pass mark (0.2 eV and 25%, with differences under 50% off and 85% right in sign). Trends between faces are barely tested. No measured case had a halogen, a precursor or a large ligand, or was on Mo or a compound.", "That check is of clean faces. Among spectators only two values were checked, water's binding among O on Ru and CO's barrier to burning among O on Rh (with 0.44 of a layer, against the measured 0.5), and the mean absolute error was 0.18 eV (20% of the mean size) in rev-vdW-DF2, 0.33 (37%) in r²SCAN+rVV10, 0.18 (21%) in optB88-vdW and 0.27 (30%) in RPBE. These are too few for a pass.", "A lower arrangement may exist. A fragment that is no step's reactant has seldom had such a start.", "Of 161 random states and tops on covered faces, a search twice as long from another seed found one lower by over 0.1 eV for 29 (18%), by 1.12 eV at most, and only a higher one for 25. It found one for 1 of the 2 that had none.", "In 14 random cases with no spin in the narrower cells, VASP's r²SCAN+rVV10 gave the saddles' heights over their two ends within 0.008 eV of this program's on average (1.0% of their mean size), and 0.04 eV at worst."], "search": "The learned potential PET-MAD relaxed 124 starts, and then 96 changes to the lowest. Some were set aside, as two spectators came within bonding distance (76 starts); it bonded to a spectator (20 starts); one of the slab's atoms left its site (13 starts); a spectator rose out of contact with the slab (4 starts). Another learned potential relaxed the lowest again. DFT relaxed 5 of the proposed structures.", "reaction": "5 CH4(g) → CCHCHCC* + 9 H2(g)", "its_energy_eV": {"covered": {"rev-vdW-DF2": 7.4, "r²SCAN+rVV10": 7.93, "optB88-vdW": 7.4, "RPBE": 9.66, "range": "2.26 eV, 28% of their mean size (0.53 eV without RPBE)", "signs": "agree"}, "clean": {"rev-vdW-DF2": 4.92, "r²SCAN+rVV10": 5.4, "optB88-vdW": 5.15, "RPBE": 6.84}}, "rise_from_the_clean_face_eV": {"rev-vdW-DF2": 2.48, "r²SCAN+rVV10": 2.53, "optB88-vdW": 2.25, "RPBE": 2.83, "range": "0.58 eV, 23% of their mean size (0.28 eV without RPBE)", "signs": "agree"}, "in_rev-vdW-DF2": {"bonded": "C to 3 Rh (×2); C to 1 Rh (×3)", "bonded_on_the_clean_face": "C to 3 Rh (×2); C to 2 Rh; C to 1 Rh", "bonds_to_the_slab_Å": {"C1–Rh(s)": [1.97, 1.98, 2.05], "C2–Rh(s)": [2.0], "C3–Rh(s)": [2.19], "C5–Rh(s)": [2.52], "C7–Rh(s)": [1.96, 1.98, 2.06]}, "own_bonds_Å": {"C1–C2": 1.38, "C2–C3": 1.46, "C3–H4": 1.09, "C3–C5": 1.41, "C5–H6": 1.1, "C5–C7": 1.42}, "bader_charge_e": -0.49, "bader_charges_e": {"C1": -0.32, "C2": -0.09, "C3": -0.04, "H4": 0.13, "C5": -0.02, "H6": 0.12, "C7": -0.28}, "work_function_eV": {"the_layer_alone": 6.99, "with_it": 6.68}, "moment_of_the_cell_μB": 0.39, "wavenumbers_cm-1": "224 269 372 388 407 455 492 556 565 646 797 821 909 983 1079 1161 1311 1340 1362 3037 3088", "to_the_nearest_spectators_Å": ["C3–O(l) 2.55", "C1–O(l) 2.67", "C2–O(l) 2.72"], "structure_Å": "C1 0.00 0.00 -1.53; C2 -0.44 -0.44 -0.30; C3 -1.31 0.41 0.49; H4 -1.29 0.37 1.58; C5 -2.08 1.41 -0.15; H6 -2.71 2.07 0.48; C7 -2.00 1.71 -1.53; Rh(s) 0.82 -1.02 -3.00; Rh(s) -1.25 0.67 -3.01; Rh(s) 1.10 1.51 -2.16; Rh(s) -0.71 -2.42 -0.16; Rh(s) -2.93 -0.96 -0.05; Rh(s) -3.25 2.37 -2.92; Rh(s) -0.79 3.33 -1.96; O(l) -1.92 -1.95 1.24; O(l) 2.02 -1.74 -1.55; O(l) -1.97 -2.12 -1.80"}, "doubts": ["Some of these results are doubtful; see the notes after them."], "notes_on_the_results": {"doubts": ["CCHCHCC*, with the layer, moves an atom of the slab by about 1.62 Å, so it doesn't simply lie on the face as that was cut.", "CCHCHCC* has a moment, but r²SCAN+rVV10 would make the whole slab a magnet. So that method ran without spin, and its energy includes rev-vdW-DF2's change with spin, of -0.00 eV.", "The layer itself may not last. In rev-vdW-DF2 a structure of it in which one of the slab's atoms left its site lay 0.18 eV lower, and was set aside."]}, "run_times": ["a search for a fragment's layers with the learned potential PET-MAD (97 atoms): 5,657 s on 16 vCPUs (AMD EPYC).", "anneals by molecular dynamics, and relaxations with a learned potential, and not DFT (90 atoms): 47 s on one shared H100.", "relaxations with a learned potential, and not DFT, 2 runs (90 to 97 atoms): 2 to 3 s each on one shared H100.", "rev-vdW-DF2 relaxation of a slab in our DFT code, 10 runs (90 to 97 atoms): 143 to 613 s each on 16 vCPUs (AMD EPYC, Intel Xeon).", "rev-vdW-DF2 single point on a slab in our DFT code, with a search for lower electronic states, 4 runs (90 to 97 atoms): 31 to 737 s each on 16 vCPUs (AMD EPYC, Intel Xeon).", "a search for a fragment's poses with the learned potential PET-MAD (79 atoms): 786 s on 16 vCPUs (Intel Xeon).", "a search for a fragment's poses among spectators with the learned potential PET-MAD (97 atoms): 1,288 s on 16 vCPUs (AMD EPYC).", "a search for spectators' places around a held fragment with the learned potential PET-MAD (97 atoms): 562 s on 16 vCPUs (AMD EPYC).", "r²SCAN+rVV10 single point on a slab in our DFT code, with a search for lower electronic states, 2 runs (90 to 97 atoms): 362 to 863 s each on 16 vCPUs (AMD EPYC, Intel Xeon).", "optB88-vdW single point on a slab in our DFT code, with a search for lower electronic states, 2 runs (90 to 97 atoms): 74 to 465 s each on 16 vCPUs (AMD EPYC).", "RPBE single point on a slab in our DFT code, with a search for lower electronic states, 2 runs (90 to 97 atoms): 51 to 1,240 s each on 16 vCPUs (AMD EPYC, Intel Xeon).", "rev-vdW-DF2 force constants of an adsorbate by finite differences in our DFT code, 2 runs (97 atoms): 432 to 546 s each on 16 vCPUs (AMD EPYC, Intel Xeon)."]}